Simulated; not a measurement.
{"formula": "Sc2SbP", "space_group": "R-3m", "property": "relaxed structure and formation energy", "method": {"name": "r²SCAN", "program": "dft", "known_error": "On compounds other than oxides and halides in our tests, it missed measured formation enthalpies by 0.06 eV per atom and volumes by 1.6% on average. Its competing phases and elements may have used any of our builds. Put on one zero, their energies agreed within 0.13 meV per atom in nine of ten, but about one magnetic run in fifty ended in another state."}, "notes": ["A learned potential took the relaxation's first steps, and DFT finished it. No distortion of lower symmetry was looked for, except any that an order of spins or orbitals brings, so the crystal may be unstable against one.", "The values with spin–orbit coupling rest on a further run, with no atom moved. All the others leave it out.", "The hull is built from a list of measured and predicted phases of these elements, in the same method. Most of those were relaxed by a learned potential and then loosely by DFT, which in a few left the potential's cell as it was.", "In our tests the cohesive energies of 22 transition metals missed by 0.4 eV per atom on average, and a compound carries its elements' errors in proportion.", "The states at the Fermi level are averaged over about 0.1 eV.", "The formation energy is relative to hcp Sc (ferromagnetic in r²SCAN, unlike the real metal; the moments lower that metal by about 40 meV per Sc atom), rhombohedral Sb and black P (measured enthalpies usually start from red P or else from white P, which lies higher).", "Our list of phases has no other structure of this formula, so none was compared."], "structure": {"cell": {"a": 3.913, "c": 19.793}, "sites": [["Sc", "6c", 0, 0, 0.2403], ["Sb", "3a", 0, 0, 0], ["P", "3b", 0, 0, 0.5]], "relaxed_in": "r²SCAN", "before_relaxation": {"source": "a calculated one from the Alexandria database", "space_group": "R-3m", "cell": {"a": 3.891, "c": 19.978}, "sites": [["Sc", "6c", 0, 0, 0.2392], ["Sb", "3a", 0, 0, 0], ["P", "3b", 0, 0, 0.5]]}}, "values": {"formation_energy_eV_per_atom": -1.372, "energy_above_hull_meV_per_atom": 35, "cohesive_energy_eV_per_atom": 4.87, "band_gap_eV": 0.0, "states_at_fermi_level_per_eV_per_atom": 0.18, "unenhanced_sommerfeld_coefficient_mJ_per_K2_per_mol_of_atoms": 0.42, "density_g_per_cm3": 4.61, "volume_Å3_per_atom": 21.87, "magnetic_order": "none", "formation_energy_with_spin_orbit_eV_per_atom": -1.373, "band_gap_with_spin_orbit_eV": 0.0, "states_at_fermi_level_with_spin_orbit_per_eV_per_atom": 0.18, "dimensions_of_bonding": 3, "is_polar": false, "nearest_neighbours_Å": {"Sc–P": 2.69, "Sc–Sb": 2.91}, "neighbours": {"Sc": "3 P at 2.69 Å, 3 Sb at 2.91 Å and 3 Sc at 3.69 Å", "Sb": "6 Sc at 2.91 Å [octahedron, angles 84 to 96°]", "P": "6 Sc at 2.69 Å [PSc₆ octahedron, angles 87 to 93°]"}, "shortest_distances_of_other_pairs_Å": {"Sb–Sb": 3.91}, "lowest_mixture_of_other_formulas": [{"formula": "ScP", "space_group": "Fm-3m", "share_of_atoms": 0.5, "formation_energy_eV_per_atom": -1.693, "structure_is_from": "the Materials Project"}, {"formula": "ScSb", "space_group": "Fm-3m", "share_of_atoms": 0.5, "formation_energy_eV_per_atom": -1.121, "structure_is_from": "the Materials Project"}], "energy_above_that_mixture_meV_per_atom": 35}, "notes_on_the_results": {"notes": ["Through its 3 P, Sc shares edges with 3 Sc, and corners with 9 Sc (Sc–P–Sc 93 to 180°). That count leaves out Sb.", "No lower state came from starting with parallel spins.", "Its electrons could fill whole bands, but these overlap the next by at least 1.50 eV."]}, "run_times": {"relaxation_and_ground_state": ["The learned potential PET-MAD, first guess at the structure, which DFT may not use (4 atoms): 12 s on 4 vCPUs (AMD EPYC).", "r²SCAN single point, 4 runs (4 atoms): from 6 s (392 k-points, light settings) to 8 s (392 k-points, spin-polarised, light settings) on 4 vCPUs, summing to 28 s.", "r²SCAN relaxation (4 atoms, 500 k-points, 5 steps): 10 s on 4 vCPUs (Intel Xeon).", "r²SCAN relaxation (4 atoms, 2,916 k-points, 4 steps): 7 s on 16 vCPUs (AMD EPYC).", "r²SCAN single point with band energies (4 atoms, 500 k-points, bands at 266 k-points): 12 s on 4 vCPUs (Intel Xeon).", "r²SCAN single point with density of states (4 atoms, 1,728 k-points): 15 s on 4 vCPUs (Intel Xeon).", "r²SCAN+SOC single point with density of states (4 atoms, 1,728 k-points): 17 s on 16 vCPUs (Intel Xeon).", "Together these used 12 vCPU-minutes."]}}